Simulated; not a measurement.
{"formula": "CsCd4P3", "space_group": "P4/mmm", "property": "phonon spectrum", "method": {"name": "harmonic phonons by finite displacements in r²SCAN+rVV10", "program": "The DFT code for the forces and phonopy 4.13 for the interpolation, with our own scripts for the force constants and sums", "known_error": "In our tests of r²SCAN on insulators without moments, the highest optical frequency at Γ, without any longitudinal shift, was typically 1.3% from the measured one (91 crystals) and the entropy at 298 K 1.2% (62), with nine in ten within about 6 and 4%, but one soft polar mode was 30% too low."}, "notes": ["The force constants are from frozen waves at 6 distinct wavevectors, on a superlattice that is at least 8 Å across.", "The LO–TO splitting is from Born charges and ε∞ found by perturbation theory with r²SCAN.", "The optical frequencies at Γ are without the shift of the longitudinal modes.", "On a superlattice under 10 Å across the displacements may be off by 5% or more, since it has few of the long waves on which they rest.", "The sums over the modes are given whether or not the crystal survives to each temperature, and leave out anharmonicity and thermal expansion.", "An instability between the calculated wavevectors could be missed, as could a weak one to a uniform strain.", "The Debye temperature is that of a Debye spectrum with the same mean frequency, and can lie far from the usual one, which rests on the sound waves.", "The dispersion's lines are in the reciprocal axes of the conventional cell, and run from Γ up to the wave that doubles the primitive cell. A point with * is interpolated, which is least sure for the lowest branches, and can make a real mode imaginary. At ζ = 0 the longitudinal modes have their shift for that direction. On a superlattice under 10 Å across, a low mode with * can be off by half or more, as one was in our test of HfVGe."], "caution": "The crystal's structure or ground state is in some doubt; see the notes after the results.", "values": {"has_imaginary_modes": false, "highest_frequency_cm-1": 280, "optical_frequencies_at_gamma_cm-1": [44, 44, 46, 46, 63, 66, 79, 79, 91, 97, 101, 101, 147, 147, 236, 236, 237, 237, 240, 267, 272], "highest_longitudinal_frequency_at_gamma_cm-1": 277, "frequencies_at_zone_boundary_cm-1": {"Z": [20, 20, 32, 32, 36, 52, 52, 61, 63, 79, 79, 91, 101, 101, 102, 147, 147, 236, 236, 237, 237, 265, 266, 277], "M": [29, 51, 51, 53, 54, 54, 54, 55, 55, 94, 94, 102, 102, 132, 141, 218, 218, 231, 257, 262, 265, 265, 266, 266], "A": [29, 51, 51, 53, 53, 54, 54, 56, 56, 94, 94, 102, 103, 132, 141, 218, 218, 232, 259, 261, 265, 265, 266, 266], "X": [31, 38, 43, 54, 56, 64, 67, 71, 75, 76, 81, 93, 107, 111, 119, 153, 214, 230, 233, 235, 255, 263, 274, 277], "R": [35, 39, 50, 52, 54, 57, 64, 70, 74, 81, 81, 93, 107, 110, 121, 153, 218, 229, 231, 234, 257, 262, 273, 278]}, "dispersion_cm-1": {"(ζ, 0, 0)": {"ζ = 0": [0, 0, 0, 44, 45, 46, 46, 63, 66, 79, 80, 91, 97, 101, 101, 147, 195, 236, 237, 237, 240, 267, 272, 274], "ζ = 1/8*": [16, 19, 33, 45, 47, 48, 52, 63, 70, 79, 84, 91, 99, 100, 103, 148, 201, 231, 236, 236, 247, 265, 272, 275], "ζ = 1/4*": [28, 33, 48, 48, 52, 54, 56, 63, 78, 81, 83, 95, 97, 106, 107, 150, 215, 224, 234, 236, 251, 263, 274, 275], "ζ = 3/8*": [32, 38, 46, 54, 55, 57, 65, 69, 75, 81, 82, 94, 103, 111, 114, 152, 217, 228, 231, 235, 254, 263, 275, 276], "ζ = 1/2": [31, 38, 43, 54, 56, 64, 67, 71, 75, 76, 81, 93, 107, 111, 119, 153, 214, 230, 233, 235, 255, 263, 274, 277]}, "(ζ, ζ, 0)": {"ζ = 0": [0, 0, 0, 44, 45, 46, 46, 63, 66, 79, 80, 91, 97, 101, 101, 147, 195, 236, 237, 237, 240, 267, 272, 274], "ζ = 1/8*": [23, 27, 42, 47, 51, 51, 54, 62, 73, 74, 87, 90, 98, 101, 105, 159, 201, 228, 237, 239, 249, 264, 271, 274], "ζ = 1/4*": [42, 46, 48, 52, 55, 56, 57, 58, 70, 92, 94, 95, 100, 107, 117, 183, 210, 222, 243, 247, 254, 260, 270, 272], "ζ = 3/8*": [40, 48, 51, 52, 53, 54, 55, 60, 61, 94, 95, 101, 104, 123, 134, 208, 216, 227, 255, 257, 260, 260, 268, 268], "ζ = 1/2": [29, 51, 51, 53, 54, 54, 54, 55, 55, 94, 94, 102, 102, 132, 141, 218, 218, 231, 257, 262, 265, 265, 266, 266]}, "(0, 0, ζ)": {"ζ = 0": [0, 0, 0, 44, 44, 46, 46, 63, 78, 79, 79, 91, 97, 101, 101, 147, 147, 236, 236, 237, 237, 264, 267, 277], "ζ = 1/8*": [6, 6, 12, 42, 42, 48, 48, 63, 76, 79, 79, 91, 98, 101, 101, 147, 147, 236, 236, 237, 237, 264, 267, 277], "ζ = 1/4*": [13, 13, 23, 38, 38, 50, 50, 63, 70, 79, 79, 91, 100, 101, 101, 147, 147, 236, 236, 237, 237, 264, 266, 277], "ζ = 3/8*": [18, 18, 32, 34, 34, 52, 52, 63, 64, 79, 79, 91, 101, 101, 102, 147, 147, 236, 236, 237, 237, 265, 266, 277], "ζ = 1/2": [20, 20, 32, 32, 36, 52, 52, 61, 63, 79, 79, 91, 101, 101, 102, 147, 147, 236, 236, 237, 237, 265, 266, 277]}}, "density_of_states": {"bin_width_cm-1": 20, "percent_of_modes": [0, 5, 22, 12, 12, 10, 2, 2, 1, 1, 4, 8, 9, 12, 0]}, "mean_frequency_cm-1": 135, "mean_frequency_by_element_cm-1": {"Cs": 51, "Cd": 91, "P": 221}, "debye_temperature_of_the_mean_frequency_K": 258, "widest_gap_cm-1": 0, "zero_point_energy_meV_per_atom": 25.0, "vibrational_free_energy_meV_per_atom": {"50 K": 23, "100 K": 16, "200 K": -11, "298 K": -49, "600 K": -210, "1000 K": -483}, "vibrational_entropy_J_per_K_mol_atoms": {"50 K": 8.2, "100 K": 18.5, "200 K": 32.7, "298 K": 42.0, "600 K": 59.0, "1000 K": 71.6}, "isochoric_heat_capacity_J_per_K_mol_atoms": {"50 K": 11.5, "100 K": 18.0, "200 K": 22.5, "298 K": 23.8, "600 K": 24.6, "1000 K": 24.8}, "isochoric_specific_heat_at_298_K_J_per_g_K": 0.282, "mean_on_site_force_constant_N_per_m": {"Cs": 22, "Cd": 73, "P": 96}, "rms_displacement_along_one_axis_at_298_K_Å": {"Cs": 0.158, "Cd": 0.128, "P": 0.115}, "rms_displacement_along_one_axis_at_0_K_Å": {"Cs": 0.051, "Cd": 0.046, "P": 0.055}, "rms_displacement_by_axis_at_298_K_Å": {"Cs": {"c": 0.146, "perpendicular to c": 0.164}, "Cd": {"c": 0.152, "perpendicular to c": 0.115}, "P": {"c": 0.115, "perpendicular to c": 0.115}}}, "structure": {"cell": {"a": 4.41, "c": 10.55}, "sites": [["Cs", "1a", 0, 0, 0], ["Cd", "4i", 0, 0.5, 0.3379], ["P", "1b", 0, 0, 0.5], ["P", "2h", 0.5, 0.5, 0.205]], "relaxed_in": "r²SCAN+rVV10", "starting_structure": "a calculated one, made by putting other elements into a structure from the Materials Project or the Crystallography Open Database and relaxing it with the learned potential PET-OMat"}, "ground_state": {"method": "r²SCAN+rVV10", "program": "dft", "energy_above_hull_meV_per_atom": 4, "magnetic_order": "none"}, "notes_on_the_results": {"notes": ["The zone's boundary is listed only where a wave doubles the cell. The softest mode there has 85% of its kinetic energy on Cd and 15% on P, and moves the atoms mostly perpendicular to c.", "The spectrum has no gap wider than 6 cm⁻¹.", "The remaining notes are on the crystal's structure and ground state.", "At its size, the gap in r²SCAN+rVV10 is typically 20 to 40% too narrow, by our tests, and can be under half the real one."]}, "run_times": {"this_property": ["r²SCAN+rVV10 single point (8 atoms, 256 k-points): 34 s on 4 vCPUs (Intel Xeon).", "r²SCAN+rVV10 single point, 25 runs: from 8 s (8 atoms, 256 k-points) to 74 s (16 atoms, 128 k-points) on 16 vCPUs, summing to 15 min.", "r²SCAN DFPT permittivity and Born charges with their ground state (8 atoms, 196 k-points, 720-point k-mesh for the density and further k-points of its own for the field's response): 38 s on 16 vCPUs (AMD EPYC).", "phonopy, phonon spectrum and thermal properties from given force constants (8 atoms): 3 s on 4 vCPUs (Intel Xeon).", "phonopy, phonon density of states from given force constants (8 atoms): 3 s on 4 vCPUs (Intel Xeon).", "phonopy, phonon dispersion from given force constants (8 atoms): 2 s on 4 vCPUs (Intel Xeon).", "Together these used 4.3 vCPU-hours."]}}